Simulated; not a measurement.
{"formula": "InSe", "space_group": "I4/mcm", "property": "relaxed structure and formation energy", "method": {"name": "r²SCAN+rVV10", "program": "dft"}, "notes": ["A learned potential took the relaxation's first steps, and DFT finished it. No distortion of lower symmetry was looked for, except any that an order of spins or orbitals brings, so the crystal may be unstable against one.", "The hull is built from a list of measured and predicted phases of these elements, in the same method. Most of those were relaxed by a learned potential and then loosely by DFT, which in a few left the potential's cell as it was.", "A label such as In1 counts that element's sites, in the structure's order.", "The formation energy is relative to fcc In and trigonal Se."], "caution": "Some of these results are doubtful; see the notes after them.", "values": {"formation_energy_eV_per_atom": -0.557, "energy_above_hull_meV_per_atom": 98, "cohesive_energy_eV_per_atom": 3.23, "band_gap_eV": 0.07, "gap_is_direct": true, "least_direct_gap_eV": 0.07, "density_g_per_cm3": 5.88, "volume_Å3_per_atom": 27.34, "magnetic_order": "none", "dimensions_of_bonding": 3, "is_polar": false, "nearest_neighbours_Å": {"In–Se": 2.62, "In–In": 3.39}, "neighbours": {"In1": "2 In at 3.39 Å and 8 Se at 3.41 Å", "In2": "4 Se at 2.62 Å [InSe₄ tetrahedron, angles 99 to 115°]", "Se": "6 In (2 at 2.62 and 4 at 3.41 Å, the nearest two 81° apart)"}, "lowest_mixture_of_other_formulas": [{"formula": "In6Se7", "space_group": "P2_1/m", "share_of_atoms": 0.65, "formation_energy_eV_per_atom": -0.645, "structure_is_from": "the Materials Project"}, {"formula": "In4Se3", "space_group": "Pnnm", "share_of_atoms": 0.35, "formation_energy_eV_per_atom": -0.552, "structure_is_from": "the Materials Project"}], "energy_above_that_mixture_meV_per_atom": 56}, "measured": ["Measured on InSe (layered bulk crystal, polytype not specified, R3m): band gap 1.35 eV (optical transmission).", "Measured on InSe (phase not stated): density 5.55 g/cm³.", "Measured on InSe (phase not stated): density 5560 kg/m³.", "Measured on InSe (rhombohedral, R3m): formation enthalpy -118 kJ/mol (298 K).", "Measured on InSe (phase not stated): formation enthalpy -118 kJ/mol (powder, 298.15 K, uncertainty 13 kJ/mol, auxiliary data not documented, oxygen combustion calorimetry).", "Measured on InSe (phase not stated): formation enthalpy -118 kJ/mol (298.15 K).", "Measured on InSe (rhombohedral, R3m): smallest direct gap 1.35 eV.", "Measured on InSe (hexagonal layered): smallest direct gap 1.4 eV.", "Measured on InSe (layered): smallest direct gap 1.42 eV (optical)."], "structure": {"cell": {"a": 8.034, "c": 6.779}, "sites": [["In", "4a", 0, 0, 0.25], ["In", "4b", 0, 0.5, 0.25], ["Se", "8h", 0.1754, 0.6754, 0]], "relaxed_in": "r²SCAN+rVV10", "before_relaxation": {"source": "a calculated one from the Alexandria database", "space_group": "I4/mcm", "cell": {"a": 8.187, "c": 6.869}, "sites": [["In", "4a", 0, 0, 0.25], ["In", "4b", 0, 0.5, 0.25], ["Se", "8h", 0.174, 0.674, 0]]}}, "notes_on_the_results": {"notes": ["With a gap as narrow as this crystal's, r²SCAN+rVV10 can put the wrong valley lowest, as it does in Ge.", "Through its 8 Se, In1 shares faces with 2 In, edges with 8 In, and corners with 16 In. Through its 4 Se, In2 shares edges with 6 In, and corners with 8 In (In–Se–In 121°).", "The crystal lies 98 meV per atom above another structure of this formula, one from the Materials Project in space group R3m. That structure has a formation energy of −0.654 eV per atom and 29.4 Å³ per atom, and is listed with 4 atoms in its primitive cell. On its own mesh of k-points, that structure's gap is 0.8 eV in r²SCAN+rVV10 (a full calculation, which looks between those k-points, may find it up to 1 eV narrower, or closed). The Materials Project or the COD lists a sample in that space group.", "No moments survive from a start with parallel spins.", "The band gap is direct, at the zone-boundary point k = (1, 0, 0). Here k is in the reciprocal axes of the conventional cell.", "In r²SCAN+rVV10, a gap as narrow as this crystal's is often half the real one, or less."], "on_the_method": {"known_error": "On compounds with a large volume per atom in our tests, it missed measured formation enthalpies by 0.06 eV per atom and volumes by 1.7% on average. Its competing phases and elements may have used any of our builds. Put on one zero, their energies agreed within 0.13 meV per atom in nine of ten, but about one magnetic run in fifty ended in another state."}}, "run_times": {"relaxation_and_ground_state": ["The learned potential PET-MAD, first guess at the structure, which DFT may not use (8 atoms): 16 s on 4 vCPUs (Intel Xeon).", "r²SCAN+rVV10 single point, 3 runs (8 atoms, 45 k-points): from 6 s (light settings) to 8 s (spin-polarised, light settings) on 4 vCPUs (Intel Xeon), summing to 22 s.", "r²SCAN+rVV10 relaxation (8 atoms, 5×5×5 k-mesh, 6 steps): 19 s on 4 vCPUs (Intel Xeon).", "r²SCAN+rVV10 relaxation, 2 runs (8 atoms): 8 s (192 k-points, 4 steps) and 11 s (360 k-points, 2 steps) on 16 vCPUs (Intel Xeon).", "r²SCAN+rVV10 single point with band energies (8 atoms, 192 k-points, bands at 106 k-points): 13 s on 16 vCPUs (Intel Xeon).", "r²SCAN+rVV10 single point with band energies (8 atoms, 192 k-points, bands at 3 k-points): 10 s on 4 vCPUs (Intel Xeon).", "Together these used 13 vCPU-minutes."]}}